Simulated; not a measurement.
{"formula": "Al2SbAs", "space_group": "I-42d", "property": "point defect", "of": {"defect": "C on As's site"}, "method": {"name": "r²SCAN+rVV10 supercell at one k-point, searched from several starting structures in PBEsol, corrected for its size, and set against HSE06's band edges", "program": "VASP 6.6.1, with our DFT code for the band edges and the permittivity, and pydefect 0.10.1 for the correction", "known_error": "Twenty-four acceptors' levels were 0.26 eV from measured ones on average, and mostly too deep; formation energies were 0.5 eV off for Schottky and Frenkel pairs, nearly all in halides, and a like calculation of neutral oxygen vacancies was 0.8 eV off."}, "notes": ["Charges from +1 to −1 were calculated, in a supercell of 48 atoms whose images lie 11.1 Å apart. There, at one mean-value k-point, away from Γ, VASP relaxed eight defect structures with PBEsol, and then, with r²SCAN+rVV10, the best at each charge that the defect held. A relaxation stops, often at its first step in the second functional, once it is predicted to gain under 4 meV more in the first or 8 meV in the second, and that gain is counted. One that runs out of steps may have up to 50 meV left. The size correction (after Kumagai and Oba) uses a static permittivity of 11.0 to 11.1 by axis.", "Only the nearest neighbours are listed, so longer bonds may be left out.", "The remaining notes are on the crystal's structure and ground state.", "The gap in r²SCAN+rVV10 is typically 20 to 30% too narrow, by our tests.", "With spin–orbit coupling a gap in r²SCAN+rVV10 is usually too narrow, so it needn't be nearer the real one than the gap without."], "caution": "Some of these results are doubtful; see the notes after them.", "structure": {"cell": {"a": 5.914, "c": 11.784}, "sites": [["Al", "8d", 0.2763, 0.25, 0.125], ["Sb", "4a", 0, 0, 0], ["As", "4b", 0, 0, 0.5]], "relaxed_in": "r²SCAN+rVV10", "starting_structure": "a calculated one from the Alexandria database"}, "values": {"host_band_gap_eV": 1.83, "stable_charges": [0, -1], "transition_levels": [{"charges": "0/-1", "above_valence_band_eV": 0.04, "below_conduction_band_eV": 1.79, "kind": "shallow acceptor"}], "formation_energy_with_fermi_level_at_valence_band_top_eV": {"0": 1.91, "-1": 1.95}, "formation_energy_with_fermi_level_in_mid_gap_eV": 1.03, "growth_for_these_energies": {"favours_the_defect": "most", "chemical_potentials_from_elements_at_0_K_eV": {"C": 0.0, "As": -0.82}, "in_equilibrium_with": ["the phases into which the crystal would decompose, in its place", "elemental C", "solid AlSb from the Materials Project", "solid Al₄C₃ from the Materials Project"]}}, "ground_state": {"method": "r²SCAN+rVV10", "program": "our DFT code", "energy_above_hull_meV_per_atom": 18, "magnetic_order": "none"}, "notes_on_the_results": {"notes": ["Aligned by the mean electrostatic potential, HSE06's valence-band top lies 0.22 eV below r²SCAN+rVV10's, and its conduction-band bottom 0.11 eV above r²SCAN+rVV10's, whose gap is 1.50 eV with the supercell's settings. These values leave out spin–orbit coupling, which narrows the ground state's gap by 0.14 eV. Unless it is said below, a deep level stays put while those edges move, so its depth changes by that edge's shift.", "The level (0/−1) is shallow: no deeper state of its hole was found by a search that began in PBEsol, and a hydrogen-like model with a calculated band mass of 0.38 free-electron masses binds it by roughly 0.042 eV.", "At a charge of −1, it has 4 Al at 2.01 Å, where As had 4 Al at 2.47 Å.", "These energies put the crystal 18 meV per atom above its competing phases of other formulas, which is within the functional's error, so it is taken as level with them, which narrows the chemical potentials' range or fixes them.", "With the Fermi level at the valence-band top, the formation energy is 4.39 eV at a charge of +1. By these runs that charge is never stable, and in a larger cell the defect may not keep it."]}, "run_times": {"this_property": ["Our DFT code, r²SCAN single point, 2 runs (8 atoms): 6 s (75 k-points) and 6 s (200 k-points) on 4 vCPUs.", "Our DFT code, r²SCAN single point with band energies, 3 runs (8 atoms): from 7 s (75 k-points, bands at 49 k-points) to 8 s (5×5×5 k-mesh, bands at 4 k-points) on 4 vCPUs, summing to 22 s.", "Our DFT code, HSE06 single point with band energies (8 atoms, 75 k-points, bands at 2 k-points): 37 s on 16 vCPUs (AMD EPYC).", "Our DFT code, r²SCAN DFPT Γ-point phonons, permittivity and Born charges with their ground state (8 atoms, 75 k-points, 7×7×7 k-mesh for the density and further k-points of its own for the field's response): 34 s on 16 vCPUs (AMD EPYC).", "pydefect, finite-size charge corrections, 7 runs: 2 to 4 s each on 4 vCPUs (AMD EPYC), summing to 20 s.", "Its runs, timed or not, include those on the perfect crystal, and any on an element, but not those behind its hull of competing phases."]}}